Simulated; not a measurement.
{"formula": "Sr7Mn4O13", "space_group": "P2_1/c", "property": "electronic permittivity and Born charges", "method": {"name": "HSE06 perturbation theory, with the ions held, on the structure from r²SCAN+U (U = 1.7 eV on Mn), in its magnetic order", "program": "dft", "known_error": "In our tests of HSE06 on 15 magnetic insulators, beside four in which it gave no value or didn't finish, the electronic permittivity was typically 6% from the measured one, and no crystal's mean error was much over 10%, except in two compounds of Eu, whose values were 20 and 51% too high."}, "notes": ["The indices and the reflectance, at normal incidence, hold well below the gap and above the vibrations, and the polarisability is by Clausius and Mossotti's relation. A single permittivity is a mean over directions, and the single index and the reflectance follow from the mean electronic permittivity. The principal indices are listed lowest first, and the birefringence is their spread.", "Tensors have x along a and y in the plane of a and b, and a Born tensor is that of the atom at its site's listed position, with a row for each direction of the field. An element's sites are numbered in the structure's order.", "The structure's stability wasn't tested in HSE06.", "The remaining notes are on the crystal's structure and ground state.", "In our tests on oxides, the gap in r²SCAN with a U missed measured ones by 0.5 eV on average, and was about as often too wide as too narrow.", "r²SCAN+U can choose the wrong magnetic order, or give one to a crystal that really has none."], "structure": {"cell": {"a": 6.864, "b": 9.801, "c": 10.085, "beta": 94.28}, "sites": [["Sr", "2a", 0, 0, 0], ["Sr", "4e", 0.1634, 0.1407, 0.3017], ["Sr", "4e", 0.336, 0.011, 0.6616], ["Sr", "4e", 0.4938, 0.1782, 0.0372], ["Mn", "4e", 0.0747, 0.6649, 0.9236], ["Mn", "4e", 0.2688, 0.6768, 0.7203], ["O", "2c", 0, 0, 0.5], ["O", "4e", 0.0046, 0.6064, 0.7275], ["O", "4e", 0.1608, 0.2461, 0.544], ["O", "4e", 0.1727, 0.6733, 0.3331], ["O", "4e", 0.3386, 0.5904, 0.9157], ["O", "4e", 0.3453, 0.5281, 0.6222], ["O", "4e", 0.4974, 0.2284, 0.2993]], "relaxed_in": "r²SCAN+U (U = 1.7 eV on Mn)", "starting_structure": "a calculated one from the Materials Project"}, "values": {"electronic_permittivity": 4.01, "refractive_index": 2.0, "principal_refractive_indices": [1.96, 1.97, 2.075], "birefringence": 0.115, "reflectance_below_the_gap": 0.111, "electronic_polarisability_Å3_per_formula_unit": 40.4, "electronic_permittivity_tensor": [[4.08, 0, -0.23], [0, 3.88, 0], [-0.23, 0, 4.06]], "born_charges_e": [{"site": "Sr1", "mean": 2.62, "tensor": [[2.0, -0.42, 0.39], [-0.32, 2.86, 0], [0.37, -0.04, 2.99]]}, {"site": "Sr2", "mean": 2.49, "tensor": [[2.5, -0.16, -0.03], [-0.09, 2.59, -0.23], [-0.01, -0.16, 2.39]]}, {"site": "Sr3", "mean": 2.63, "tensor": [[2.94, 0.1, 0.14], [0.09, 2.6, -0.06], [0.14, -0.06, 2.35]]}, {"site": "Sr4", "mean": 2.54, "tensor": [[2.8, 0.2, -0.16], [0.19, 2.28, 0.1], [-0.23, 0.02, 2.53]]}, {"site": "Mn1", "mean": 2.83, "tensor": [[3.23, -0.03, -0.86], [-0.09, 2.92, -0.56], [-0.9, -0.74, 2.35]]}, {"site": "Mn2", "mean": 2.6, "tensor": [[3.0, 0.23, -0.73], [0.39, 2.41, 0.46], [-0.85, 0.59, 2.38]]}, {"site": "O1", "mean": -2.27, "tensor": [[-1.61, 0.96, 0.48], [0.79, -3.38, -0.94], [0.46, -1.11, -1.84]]}, {"site": "O2", "mean": -2.21, "tensor": [[-2.3, -0.36, 0.04], [-0.39, -1.83, -0.16], [0.13, -0.17, -2.49]]}, {"site": "O3", "mean": -2.24, "tensor": [[-3.06, -0.51, 0.25], [-0.59, -1.95, 0.05], [0.24, -0.01, -1.73]]}, {"site": "O4", "mean": -2.12, "tensor": [[-1.83, -0.06, 0.36], [-0.02, -2.34, -0.02], [0.43, -0.12, -2.18]]}, {"site": "O5", "mean": -2.26, "tensor": [[-2.68, 0.41, 0.04], [0.31, -1.85, 0.23], [0.11, 0.2, -2.24]]}, {"site": "O6", "mean": -2.2, "tensor": [[-1.86, 0.43, 0.36], [0.43, -2.62, -0.49], [0.36, -0.53, -2.12]]}, {"site": "O7", "mean": -2.24, "tensor": [[-2.95, -0.68, 0.13], [-0.74, -1.94, 0.1], [0.16, 0.14, -1.83]]}]}, "ground_state": {"method": "r²SCAN+U", "program": "dft", "energy_above_hull_meV_per_atom": 25, "magnetic_order": "antiferromagnetic"}, "run_times": {"this_property": ["HSE06 single point (48 atoms, 12 k-points, spin-polarised): 29 min on 16 vCPUs (AMD EPYC).", "HSE06 DFPT permittivity and Born charges with their ground state (48 atoms, 12 k-points, further k-points of its own for the field's response, spin-polarised): 27 min on 32 vCPUs (AMD EPYC).", "Together these used 22 vCPU-hours."]}}